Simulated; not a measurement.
{"formula": "BaAlPaO5", "space_group": "C2/c", "property": "refractive index and optical absorption", "method": {"name": "r²SCAN by independent particles, moved to HSE06's gap, without excitons, local fields, phonons or spin–orbit coupling", "program": "dft", "known_error": "In our tests on 54 crystals with direct gaps over 1.2 eV, it missed the refractive index measured below the gap by 3% on average, while Abbe numbers were about a quarter too high, and absorption near the edge was often only half the measured."}, "notes": ["If p, d or f levels of Pa form a band edge, spin–orbit coupling mixes them, which can brighten a weak or forbidden transition, though not one that parity forbids, and can shrink the spread between polarisations. r²SCAN misplaces the f levels of Pa, so the transitions from or to them are unreliable.", "The onsets share the error of HSE06's gap. In our three tests on gaps that end in an empty f level, HSE06 without spin–orbit coupling lay 0 to 1.1 eV above the measured optical gap.", "Coordinates of k are in the reciprocal axes of the conventional cell.", "The remaining notes are on the crystal's structure and ground state.", "Few compounds of Pa have been made, so a missing competing phase is likelier than usual.", "Where empty 5f levels set the gap, that in r²SCAN can be far narrower than a hybrid functional's, and we haven't tested it against measurement.", "With spin–orbit coupling a gap in r²SCAN is usually too narrow, so it needn't be nearer the real one than the gap without."], "caution": "Some of these results are doubtful; see the notes after them.", "values": {"refractive_index_at_long_wavelengths": 1.83, "electronic_permittivity": 3.33, "refractive_index_at_589_nm": 1.85, "refractive_index_at_589_nm_by_polarisation": {"at 16° from a": 1.83, "along b": 1.86, "at 39° from c": 1.87}, "birefringence_at_long_wavelengths": 0.036, "birefringence_at_589_nm": 0.038, "abbe_number": 45, "onset_of_direct_absorption_at_1_per_μm_eV": 5.65, "onset_above_band_gap_eV": 0.34, "onset_of_direct_absorption_at_10_per_μm_eV": 6.01, "direct_absorption_at_589_nm_per_μm": 0, "efficiency_of_an_ideal_solar_cell_0.5_μm_thick_by_direct_absorption_percent": 0.0}, "structure": {"cell": {"a": 7.257, "b": 9.788, "c": 7.955, "beta": 113.18}, "sites": [["Ba", "4e", 0, 0.3387, 0.25], ["Al", "4e", 0, 0.6868, 0.25], ["Pa", "4a", 0, 0, 0], ["O", "4e", 0, 0.0758, 0.25], ["O", "8f", 0.092, 0.2062, 0.6174], ["O", "8f", 0.1879, 0.427, 0.8966]], "relaxed_in": "r²SCAN", "starting_structure": "a calculated one from the Alexandria database"}, "ground_state": {"method": "r²SCAN", "program": "dft", "energy_above_hull_meV_per_atom": 63, "magnetic_order": "none"}, "notes_on_the_results": {"notes": ["Every transition is moved up by 1.58 eV, which makes the least direct gap 5.34 eV, as in HSE06. The band gap in HSE06 is 5.31 eV, and without phonons nothing is absorbed between the two.", "The transition across r²SCAN's least direct gap, at the zone-boundary point k = (0.5, 0.5, 0), is forbidden or nearly so: its Kane energy 2|p|²/m is under 0.01 eV. No transition at that point up to 3.0 eV higher has a mean Kane energy of 1 eV.", "Direct absorption that is under 1 per μm, but can still matter in a thick piece, begins at the least direct gap of 5.34 eV.", "Some polarisation reaches 1 per μm at 5.49 eV, and at 5.74 eV all of them do, a spread of 0.25 eV. The first polarisation lies at 12° from c and the last at 3° from a, 82° apart. In between, the strongest absorption falls back to 0.71 per μm, at 5.56 eV.", "Up to 12 eV, the mean ε₂, smoothed by 0.1 eV, has peaks of 2.4 at 7.4 eV and 4.5 at 9.2 eV.", "Spin–orbit coupling, which is left out, narrows the least direct gap by 0.27 eV, and may move the onsets by as much."]}, "run_times": {"this_property": ["HSE06 single point with band energies (16 atoms, 3×3×3 k-mesh, bands at 5 k-points): 58 s on 16 vCPUs (Intel Xeon).", "r²SCAN single point with independent-particle optics (16 atoms, 63 k-points, 144 bands, k·p interpolation between the k-points): 76 s on 4 vCPUs (Intel Xeon).", "r²SCAN single point with independent-particle optics (16 atoms, 63 k-points, 1 k-point for the optics, 64 empty bands): 30 s on 4 vCPUs (Intel Xeon).", "Together these used 23 vCPU-minutes."]}}